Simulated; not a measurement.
{"formula": "Y4Co3C5", "space_group": "C2/m", "property": "plasma frequency and Fermi velocity", "method": {"name": "r²SCAN", "program": "The DFT code and BoltzTraP2 26.3.1", "known_error": "In our tests on 28 metals, its plasma frequencies missed the measured ones by 13% in the median and were mostly too high, most of all in the magnets Fe and FeSn, at 1.7 and 2.6 times the measured."}, "notes": ["BoltzTraP2 interpolated the bands from 326 irreducible k-points. The sums over the Fermi surface are at 300 K, without spin–orbit coupling. The plasma frequency is Drude's, unscreened. All electrons are taken to have one mean free path λ, which isn't calculated. Correlations that make electrons heavier are left out.", "These are the figures of the magnetic order that is given, and can change much with that order.", "The remaining notes are on the crystal's structure and ground state.", "r²SCAN puts the magnetic metals Cr, Fe and Co too low in energy beside many of their compounds, so one that has been made can seem unstable, most of all where that element is among its competing phases.", "r²SCAN can give a metal moments that are too large, or that the real one lacks, and can choose the wrong order."], "caution": "The crystal's structure or ground state is in some doubt; see the notes after the results.", "values": {"plasma_frequency_eV": 1.87, "rms_fermi_velocity_1e5_m_per_s": 2.44, "resistivity_times_mean_free_path_1e-16_ohm_m2": 39.0, "lowest_plasma_frequency_eV": 1.42, "highest_plasma_frequency_eV": 2.47, "resistivity_times_mean_free_path_along_best_axis_1e-16_ohm_m2": 26.6, "resistivity_times_mean_free_path_along_worst_axis_1e-16_ohm_m2": 52.0, "spin_polarisation_of_current_percent": 66}, "structure": {"cell": {"a": 11.165, "b": 3.713, "c": 9.37, "beta": 114.5}, "sites": [["Y", "4i", 0.1039, 0, 0.395], ["Y", "4i", 0.2552, 0, 0.8323], ["Co", "2a", 0, 0, 0], ["Co", "4i", 0.4566, 0, 0.166], ["C", "2b", 0, 0.5, 0], ["C", "4i", 0.3143, 0, 0.3857], ["C", "4i", 0.3983, 0, 0.3153]], "relaxed_in": "r²SCAN", "starting_structure": "a calculated one from the Alexandria database"}, "ground_state": {"method": "r²SCAN", "program": "dft", "energy_above_hull_meV_per_atom": 57, "magnetic_order": "ferromagnetic", "kind_of_order_is_decided_in_this_method": false}, "notes_on_the_results": {"notes": ["The plasma frequency is 2.47 eV at 13° from c, 1.52 at 13° from the normal to the bc plane and 1.42 along b, with a root mean square of 1.87.", "The resistivity times λ is 26.6 × 10⁻¹⁶ Ω m² at 20° from c, 49.4 at 20° from the normal to the bc plane and 52.0 along b, with a harmonic mean of 39.0.", "The mean plasma frequency is 1.70 eV for the majority spin and 0.77 eV for the minority spin, which add in squares. In these sums the two spins have 0.23 and 0.10 states per eV and atom, with root-mean-square velocities of 2.65 and 1.85 × 10⁵ m/s. With one relaxation time, the current's spin polarisation is 66%, in favour of the majority spin.", "The remaining notes are on the crystal's structure and ground state.", "The magnetic order is undecided, since the lowest states are too close to rank with confidence."]}, "run_times": {"this_property": ["r²SCAN single point with band energies, 3 runs (12 atoms, 960 k-points, spin-polarised): from 52 s (bands at 148 k-points) to 66 s (bands at 320 k-points) on 16 vCPUs (AMD EPYC), summing to 2.9 min.", "BoltzTraP2, band interpolation and Boltzmann transport, 2 runs (12 atoms): 4 s (9 bands, 148 irreducible k-points) and 4 s (10 bands, 326 irreducible k-points) on 4 vCPUs (AMD EPYC).", "Together these used 47 vCPU-minutes."]}}